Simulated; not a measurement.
{"formula": "La5IrAu2", "space_group": "Pbam", "property": "relaxed structure and formation energy", "method": {"name": "r²SCAN", "program": "dft", "known_error": "On alloys and other crystals with few anions or none in our tests, it missed measured formation enthalpies by 0.05 eV per atom and volumes by 1.5% on average. Its competing phases and elements may have used any of our builds. Put on one zero, their energies agreed within 0.13 meV per atom in nine of ten, but about one magnetic run in fifty ended in another state."}, "notes": ["The values with spin–orbit coupling rest on a further run, with no atom moved. All the others leave it out.", "The hull is built from a list of measured and predicted phases of these elements, in the same method. Most of those were relaxed by a learned potential and then loosely by DFT, which in a few left the potential's cell as it was.", "In our tests the cohesive energies of 22 transition metals missed by 0.4 eV per atom on average, and a compound carries its elements' errors in proportion.", "The states at the Fermi level are averaged over about 0.1 eV.", "A label such as La1 counts that element's sites, in the structure's order.", "The formation energy is relative to double hcp La, fcc Ir and fcc Au."], "values": {"formation_energy_eV_per_atom": -0.731, "energy_above_hull_meV_per_atom": 16, "cohesive_energy_eV_per_atom": 4.93, "band_gap_eV": 0.0, "states_at_fermi_level_per_eV_per_atom": 1.01, "unenhanced_sommerfeld_coefficient_mJ_per_K2_per_mol_of_atoms": 2.39, "density_g_per_cm3": 8.82, "volume_Å3_per_atom": 30.13, "magnetic_order": "none", "formation_energy_with_spin_orbit_eV_per_atom": -0.74, "band_gap_with_spin_orbit_eV": 0.0, "states_at_fermi_level_with_spin_orbit_per_eV_per_atom": 0.99, "dimensions_of_bonding": 3, "is_polar": false, "nearest_neighbours_Å": {"La–Ir": 2.85, "La–Au": 3.11}, "neighbours": {"La1": "4 Au at 3.11 Å and 6 La (4 at 3.77 and 2 at 3.89 Å)", "La2": "1 Ir at 2.85 Å, 4 Au (2 at 3.27 and 2 at 3.37 Å) and 5 La (2 at 3.78, 1 at 3.89 and 2 at 3.96 Å)", "La3": "2 Ir at 2.86 Å (96° apart), 3 Au (1 at 3.17, 1 at 3.82 and 1 at 3.89 Å) and 7 La at 3.77 to 3.96 Å", "Ir": "6 La (2 at 2.85 and 4 at 2.86 Å) [octahedron, angles 84 to 96°]", "Au": "9 La (7 at 3.11 to 3.37 and 2 at 3.82 to 3.89 Å)"}, "lowest_mixture_of_other_formulas": [{"formula": "La7Ir3", "space_group": "P6_3mc", "share_of_atoms": 0.417, "formation_energy_eV_per_atom": -0.635, "structure_is_from": "the Materials Project"}, {"formula": "LaAu", "space_group": "Cmcm", "share_of_atoms": 0.333, "formation_energy_eV_per_atom": -0.9, "structure_is_from": "the Materials Project"}, {"formula": "La2Au", "space_group": "Pnma", "share_of_atoms": 0.25, "formation_energy_eV_per_atom": -0.632, "structure_is_from": "the Materials Project"}], "energy_above_that_mixture_meV_per_atom": -8}, "structure": {"cell": {"a": 9.201, "b": 12.354, "c": 4.241}, "sites": [["La", "2a", 0, 0, 0], ["La", "4g", 0.144, 0.296, 0], ["La", "4h", 0.1784, 0.5796, 0.5], ["Ir", "2c", 0, 0.5, 0], ["Au", "4h", 0.0734, 0.8242, 0.5]], "relaxed_in": "r²SCAN", "before_relaxation": {"source": "a calculated one from the Alexandria database", "space_group": "Pbam", "cell": {"a": 9.227, "b": 12.429, "c": 4.229}, "sites": [["La", "2a", 0, 0, 0], ["La", "4g", 0.1433, 0.2957, 0], ["La", "4h", 0.1795, 0.5783, 0.5], ["Ir", "2c", 0, 0.5, 0], ["Au", "4h", 0.0732, 0.8234, 0.5]]}}, "notes_on_the_results": {"notes": ["DFT reaches this structure both by itself and after a learned potential has taken the relaxation's first steps. No distortion of lower symmetry was looked for, except any that an order of spins or orbitals brings, so the crystal may be unstable against one.", "The crystal lies 16 meV per atom above another structure of this formula, one built by analogy with a form of La₅IrSb₂, in space group Pnma. That structure has a formation energy of −0.747 eV per atom and 29.4 Å³ per atom, and is listed with 32 atoms in its primitive cell. On its own mesh of k-points, that structure's gap is zero in r²SCAN.", "No lower state came from starting with parallel or opposed spins."]}, "run_times": {"relaxation_and_ground_state": ["The learned potential PET-MAD, first guess at the structure, which DFT may not use (16 atoms): 11 s on 4 vCPUs (Intel Xeon).", "r²SCAN single point, 3 runs (16 atoms): from 22 s (72 k-points, light settings) to 1.8 min (30 k-points, spin-polarised) on 4 vCPUs (AMD EPYC), summing to 2.7 min.", "r²SCAN single point, 11 runs (16 atoms): from 19 s to 90 s (both of those: 72 k-points, spin-polarised, light settings) on 16 vCPUs (AMD EPYC), summing to 5.3 min.", "r²SCAN relaxation, 3 runs (16 atoms): from 17 s (40 k-points, 4 steps) to 49 s (108 k-points, 7 steps) on 16 vCPUs (AMD EPYC), summing to 87 s.", "r²SCAN single point with band energies (16 atoms, 120 k-points, bands at 117 k-points): 44 s on 16 vCPUs (AMD EPYC).", "r²SCAN single point with density of states (16 atoms, 48 k-points, 384-point k-mesh for the density of states): 35 s on 16 vCPUs (AMD EPYC).", "r²SCAN+SOC single point with density of states (16 atoms, 48 k-points, 384-point k-mesh for the density of states): 98 s on 16 vCPUs (AMD EPYC).", "Together these used 2.8 vCPU-hours."]}}